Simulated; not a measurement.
{"formula": "SrLa2S2F4", "space_group": "I4/mmm", "property": "relaxed structure and formation energy", "method": {"name": "r²SCAN", "program": "dft", "known_error": "On oxides and halides in our tests, it missed measured formation enthalpies by 0.07 eV per atom and volumes by 1% on average. Its competing phases and elements may have used any of our builds. Put on one zero, their energies agreed within 0.13 meV per atom in nine of ten, but about one magnetic run in fifty ended in another state."}, "notes": ["A learned potential took the relaxation's first steps, and DFT finished it. No distortion of lower symmetry was looked for, except any that an order of spins or orbitals brings, so the crystal may be unstable against one.", "The hull is built from a list of measured and predicted phases of these elements, in the same method. Most of those were relaxed by a learned potential and then loosely by DFT, which in a few left the potential's cell as it was.", "Our list of phases has no other structure of this formula, so none was compared.", "The gap in r²SCAN is typically 20 to 30% too narrow, by our tests."], "structure": {"cell": {"a": 4.062, "c": 19.747}, "sites": [["Sr", "2a", 0, 0, 0], ["La", "4e", 0, 0, 0.345], ["S", "4e", 0, 0, 0.1966], ["F", "8g", 0, 0.5, 0.0726]], "relaxed_in": "r²SCAN", "before_relaxation": {"source": "a calculated one, made by putting other elements into a structure from the Materials Project or the Crystallography Open Database and relaxing it with the learned potential PET-OMat", "space_group": "I4/mmm", "cell": {"a": 4.063, "c": 20.052}, "sites": [["Sr", "2a", 0, 0, 0], ["La", "4e", 0, 0, 0.3441], ["S", "4e", 0, 0, 0.1979], ["F", "8g", 0, 0.5, 0.0735]]}}, "values": {"formation_energy_eV_per_atom": -3.718, "energy_above_hull_meV_per_atom": 1, "cohesive_energy_eV_per_atom": 5.84, "band_gap_eV": 2.23, "gap_is_direct": true, "least_direct_gap_eV": 2.23, "density_g_per_cm3": 5.15, "volume_Å3_per_atom": 18.1, "magnetic_order": "none", "dimensions_of_bonding": 3, "is_polar": false, "nearest_neighbours_Å": {"Sr–F": 2.49, "La–F": 2.6, "La–S": 2.93}, "neighbours": {"Sr": "8 F at 2.49 Å [SrF₈ cube]", "La": "4 F at 2.60 Å and 5 S (1 at 2.93 and 4 at 2.99 Å)", "S": "5 La (1 at 2.93 and 4 at 2.99 Å)", "F": "2 Sr at 2.49 Å and 2 La at 2.60 Å"}, "lowest_mixture_of_other_formulas": [{"formula": "LaSF", "space_group": "P4/nmm", "share_of_atoms": 0.667, "formation_energy_eV_per_atom": -3.459, "structure_is_from": "the Materials Project"}, {"formula": "SrF2", "space_group": "Fm-3m", "share_of_atoms": 0.333, "formation_energy_eV_per_atom": -4.24, "structure_is_from": "the Materials Project"}], "energy_above_that_mixture_meV_per_atom": 1}, "notes_on_the_results": {"notes": ["Through its 8 F, Sr shares edges with 4 Sr and 8 La. Through its 5 S and 4 F, La shares faces with 4 La, edges with 4 Sr and 4 La, and corners with 4 La.", "The formation energy is relative to fcc Sr (ferromagnetic in r²SCAN, unlike the real metal; the moments lower that metal by about 8 meV per Sr atom), double hcp La, orthorhombic S₈ and F₂ molecules.", "No moments survive from a start with parallel spins.", "The band gap is direct, at the zone-boundary point k = (0, 0, 1). The valence bands are as high at Γ, to within 0.01 eV. Here k is in the reciprocal axes of the conventional cell."]}, "run_times": {"relaxation_and_ground_state": ["The learned potential PET-MAD, first guess at the structure, which DFT may not use (9 atoms): 12 s on 4 vCPUs (Intel Xeon).", "r²SCAN single point, 2 runs (9 atoms): 10 s (64 k-points, spin-polarised) and 13 s (243 k-points) on 4 vCPUs (AMD EPYC).", "r²SCAN relaxation (9 atoms, 64 k-points, 6 steps): 13 s on 4 vCPUs (AMD EPYC).", "r²SCAN single point with band energies, 2 runs (9 atoms, 64 k-points): 7 s (bands at 6 k-points) and 9 s (bands at 55 k-points) on 4 vCPUs (AMD EPYC).", "Together these used 4.3 vCPU-minutes."]}}